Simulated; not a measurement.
{"formula": "Sr2Zr2Sb2OF2", "space_group": "I4/mmm", "property": "band gap", "method": {"name": "HSE06, without phonons or spin–orbit coupling", "program": "dft", "known_error": "In our tests HSE06 left no gap in two magnets that are measured to have one of about 1 eV or more."}, "notes": ["The calculation keeps the crystal's symmetry, so it could miss a gap that needs orbitals or charges to order, or atoms to pair.", "The remaining notes are on the crystal's structure and ground state.", "Without a U, r²SCAN can turn an insulating oxide or halide with moments into a metal."], "caution": "The crystal's structure or ground state is in some doubt; see the notes after the results.", "structure": {"cell": {"a": 4.353, "c": 20.488}, "sites": [["Sr", "4e", 0, 0, 0.188], ["Zr", "4c", 0, 0.5, 0], ["Sb", "4e", 0, 0, 0.3973], ["O", "2a", 0, 0, 0], ["F", "4d", 0, 0.5, 0.25]], "relaxed_in": "r²SCAN", "starting_structure": "a calculated one from the Open Quantum Materials Database"}, "values": {"band_gap_eV": 0.0, "sizes_of_the_largest_moments_within_atomic_spheres_μB": {"Zr": 0.24}}, "ground_state": {"method": "r²SCAN", "program": "dft", "energy_above_hull_meV_per_atom": 6, "band_gap_eV": 0.0, "band_gap_with_spin_orbit_eV": 0.0, "magnetic_order": "antiferromagnetic"}, "notes_on_the_results": {"notes": ["The bands touch, cross or nearly do, so any gap is under 0.05 eV.", "The band edges aren't followed once the gap has closed, so how far the bands overlap or have crossed is unknown.", "The remaining notes are on the crystal's structure and ground state.", "Only some starts reach its moments, and DFT often gives such a metal moments that the real one lacks, so this one's may not be real.", "In its magnetic order, a distortion strains the crystal by up to 0.4%, which is averaged out in the structure that is given."]}, "run_times": {"this_property": ["HSE06 single point with band energies (18 atoms, 36 k-points, bands at 9 k-points, spin-polarised): 2.2 min on 16 vCPUs (AMD EPYC)."]}}